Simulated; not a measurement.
{"formula": "BiIn2O5", "space_group": "C2/c", "property": "lattice thermal conductivity", "of": {"temperature_K": 300}, "method": {"name": "harmonic phonons by finite displacements in r²SCAN", "program": "The DFT code for the forces and phonopy 4.13 for the interpolation, with our own scripts for the force constants and sums"}, "notes": ["Those differ slightly, which adds to the error of any difference between the runs, and can by itself fail a check.", "The electrons are smeared by 0.15 eV, which weakens any anomaly that comes from the Fermi surface.", "The k-points can move a metal's low modes far: in our tests a denser mesh raised one by half in one metal, and made a large imaginary one real in another.", "The spectrum is that of this magnetic state, and weak moments that the real metal lacks could hide an instability.", "r²SCAN can invent an imaginary mode in a magnetic metal: in our test it gave a stable ferromagnet (hcp Co) a large one, in two programs.", "Wavevectors q are in the reciprocal axes of the conventional cell.", "The vibrations are calculated without spin–orbit coupling, which can shift them with such heavy atoms.", "The remaining notes are on the crystal's structure and ground state.", "Without a U, r²SCAN can turn an insulating oxide or halide with moments into a metal.", "r²SCAN can give a metal moments that are too large, or that the real one lacks, and can choose the wrong order."], "caution": "Some of these results are doubtful; see the notes after them.", "structure": {"cell": {"a": 10.976, "b": 5.713, "c": 7.708, "beta": 110.72}, "sites": [["Bi", "4a", 0, 0, 0], ["In", "8f", 0.1327, 0.4933, 0.2187], ["O", "4e", 0, 0.7911, 0.25], ["O", "8f", 0.0776, 0.3465, 0.4429], ["O", "8f", 0.189, 0.1577, 0.1582]], "relaxed_in": "r²SCAN", "starting_structure": "a calculated one from the Alexandria database"}, "values": {"conductivity_W_per_m_K": null}, "ground_state": {"method": "r²SCAN", "program": "dft", "energy_above_hull_meV_per_atom": 107, "magnetic_order": "ferromagnetic", "kind_of_order_is_decided_in_this_method": false}, "notes_on_the_results": {"notes": ["No conductivity was calculated, since the Boltzmann equation needs every phonon to be real.", "Harmonic force constants are symmetric, but those from this crystal's frozen waves depart from that by up to 0.5 eV/Å², where under 0.01 is usual. So the waves' forces are unsound, perhaps because the electrons didn't keep one state as the atoms moved, and they don't show whether the crystal would distort. None of the spectrum's numbers counts as a value.", "The imaginary modes weren't calculated again with more k-points, although too few can make one where the bands are steep.", "There are imaginary modes at 6 of the 6 wavevectors that were calculated. The lowest calculated mode is 344i cm⁻¹ at q = (1/2, 1/2, 1/2). It has 99% of its kinetic energy on O. O moves furthest.", "The remaining notes are on the crystal's structure and ground state.", "The magnetic order is undecided, since the lowest states are too close to rank with confidence.", "By the formula's charges, its Bi has a partly filled s shell, so in the real crystal those ions may split into two valences, and have no moments. In our tests the lowest forms of BaBiO₃, SrBiO₃ and BiO₂ had two Bi sites and no moments."], "on_the_method": {"known_error": "This calculation's forces are unsound, so the errors that the method had in our tests don't apply to it."}}, "run_times": {"this_property": ["r²SCAN single point, 74 runs (spin-polarised): from 2.1 min (16 atoms, 192 k-points) to 11 min (32 atoms, 96 k-points) on 16 vCPUs, summing to 8.1 h.", "r²SCAN single point, 10 runs (32 atoms, 96 k-points, spin-polarised): 4.2 to 16 min each on 32 vCPUs (AMD EPYC), summing to 1.7 h.", "r²SCAN single point, 35 runs (spin-polarised): from 84 s (16 atoms, 192 k-points) to 13 min (32 atoms, 96 k-points) on 16 vCPUs, summing to 2.6 h.", "r²SCAN single point, with its SCF unconverged, 5 runs (32 atoms, 96 k-points, spin-polarised): 15 to 33 min each on 16 vCPUs (AMD EPYC), summing to 1.9 h.", "phonopy, phonon spectrum and thermal properties from given force constants (16 atoms): 2 s on 4 vCPUs (AMD EPYC).", "phonopy, phonon density of states from given force constants (16 atoms): 2 s on 4 vCPUs (AMD EPYC).", "Together these used 256 vCPU-hours."]}}